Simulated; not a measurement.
{"formula": "CaRuF6", "space_group": "C2/m", "property": "a calculation that gave no result", "of": {"calculation": "magnetocrystalline anisotropy", "settings": {"functional": "r2SCAN", "self-consistent": false}}, "method": {"name": "magnetocrystalline anisotropy, for the crystal as relaxed in r²SCAN+rVV10", "program": "dft"}, "notes": ["The remaining notes are on the crystal's structure and ground state.", "Without a U, the gap in r²SCAN+rVV10 of a compound with moments on an open d shell can be several times too narrow.", "r²SCAN+rVV10 can choose the wrong magnetic order, or give one to a crystal that really has none."], "caution": "The crystal's structure or ground state is in some doubt; see the notes after the results.", "structure": {"cell": {"a": 5.434, "b": 7.711, "c": 5.111, "beta": 100.85}, "sites": [["Ca", "2a", 0, 0, 0], ["Ru", "2d", 0, 0.5, 0.5], ["F", "4i", 0.2241, 0, 0.6726], ["F", "8j", 0.1718, 0.3359, 0.7616]], "relaxed_in": "r²SCAN+rVV10", "starting_structure": "a calculated one from the Alexandria database"}, "ground_state": {"method": "r²SCAN+rVV10", "program": "dft", "energy_above_hull_meV_per_atom": 23, "magnetic_order": "antiferromagnetic"}, "notes_on_the_results": {"notes": ["The anisotropy is not settled, since second variation couldn't be solved, and self-consistent runs alone aren't made for an order of so low a symmetry. The finest k-mesh has 72 points, with a smearing of 0.05 eV.", "The remaining notes are on the crystal's structure and ground state.", "The crystal lies 23 meV per atom above another structure of this formula, one built by analogy in space group R-3.", "The ground state leaves out spin–orbit coupling, which is strong on Ru, and can change or remove the moments, and with them the order and any gap."]}, "run_times": {"this_calculation": ["r²SCAN single point with force-theorem magnetic anisotropy, stopped by an error (16 atoms, 72 k-points, spin-polarised): 51 s on 16 vCPUs (Intel Xeon).", "r²SCAN single point (16 atoms, 72 k-points, spin-polarised): 21 s on 16 vCPUs (Intel Xeon).", "pymatgen, Ewald sums of magnetic dipoles: 1 s on 4 vCPUs (AMD EPYC).", "Together these used 19 vCPU-minutes."]}}